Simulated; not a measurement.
{"series": "A molecule breaks one of a surface atom's bonds (the etchant: HF; the surface: Ge(110), with one H on each top Ge atom; the site: 1; the bond: to *GeH (a chain bond); the atom's end groups: F; the atom's bonds to the solid: 3)", "what_changes": "the proton's relay", "about": "These values are gathered from the members' own records, and the series may have further members that aren't given here. A pair of members is compared in the methods that have both. The methods disagree on it if two put it in opposite orders, each by more than any stated margin, and it's otherwise too close to tell if one is within that margin. Signs are counted likewise. A percentage is null where the mean size is within the margin. Agreement between methods doesn't show that they're right.", "quantities": [{"quantity": "the barrier from the lowest earlier minimum on the surface to the saddle, in eV", "methods_and_checks": ["Plane-wave PAW DFT on slabs in VASP 6.6.1, with no zero-point terms. A learned potential proposed the structures, r²SCAN+rVV10 converged them, and any other method is a single point on those. Where 17 saddles from the same search were set against experiments, mostly for small molecules on silicon and metals, r²SCAN+rVV10's energy from the gas was off by 0.38 eV on average (70% of their mean size), and too low in 16. Against seven measured activation energies of eliminations from silanes, halodisilanes and germanes in the gas, r²SCAN+rVV10 with zero-point terms was off by 0.18 eV on average (8%), and missed our mark on the changes between like reactions (0.28 eV off, or about 100% of their mean size). On those molecules ωB97M-V (7%) and CCSD(T) (5%) met our marks. The highest step of one atom's removal didn't predict the measured activation energies of eight whole etches of Si and SiO₂, and missed our mark. Three of those, all by halogens or their atoms, had a stage for which no path to a stable product was found, and the other five were off by 0.8 eV on average (about 80%). These checks, and any counts of repeated searches, are from calculations in our DFT code, another code. The quickest 26 of 28 steps that were searched afresh in both codes had the same sort of outcome, though in one a search found only a part of the path. Their r²SCAN+rVV10 barriers and other energies differed by a mean 0.018 eV (under 2%), and by at most 0.05 eV but for two reaction energies (0.13 and 0.28 eV), whose searches probably found different products. The other 2 weren't compared. RPBE has no dispersion term, so can put a state that dispersion binds, as it does a large adsorbed molecule, far too high. The methods' agreement is therefore also counted without it. A value “on a cluster” is a hybrid's on the slab, corrected to the named method on a cluster that is cut from it, and so isn't independent of that hybrid's."], "members": [{"member": "HF", "r²SCAN+rVV10": 2.25, "HSE06-D3(BJ)": 2.54, "rev-vdW-DF2": 2.13, "RPBE": 2.43, "ωB97M-V on a cluster": 2.61}, {"member": "H₂O", "r²SCAN+rVV10": 2.2, "HSE06-D3(BJ)": 2.55, "rev-vdW-DF2": 2.14, "RPBE": 2.55, "ωB97M-V on a cluster": 2.65}, {"member": "NH₃", "r²SCAN+rVV10": 2.14, "HSE06-D3(BJ)": 2.4, "rev-vdW-DF2": 2.07, "RPBE": 2.47, "ωB97M-V on a cluster": 2.46}, {"member": "none", "r²SCAN+rVV10": 1.99, "HSE06-D3(BJ)": 2.22, "rev-vdW-DF2": 1.93, "RPBE": 2.19, "ωB97M-V on a cluster": 2.27}], "agreement": {"margin": 0.03, "all methods but RPBE and ωB97M-V on a cluster": {"on_each_member's_sign": {"agree": 4, "disagree": 0}, "on_each_pair's_order": {"agree": 5, "disagree": 0, "too_close_to_tell": 1}}, "all methods": {"on_each_member's_sign": {"agree": 4, "disagree": 0}, "on_each_pair's_order": {"agree": 4, "disagree": 2}}, "HSE06-D3(BJ) against r²SCAN+rVV10": {"on_each_member's_sign": {"agree": 4, "disagree": 0}, "on_each_pair's_order": {"agree": 5, "disagree": 0, "too_close_to_tell": 1}, "mean_difference": 0.282, "mean_absolute_difference_as_percent_of_the_mean_size": 13.2, "mean_absolute_difference_in_changes_between_members_as_percent_of_their_mean_size": 46.4}, "rev-vdW-DF2 against r²SCAN+rVV10": {"on_each_member's_sign": {"agree": 4, "disagree": 0}, "on_each_pair's_order": {"agree": 5, "disagree": 0, "too_close_to_tell": 1}, "mean_difference": -0.0775, "mean_absolute_difference_as_percent_of_the_mean_size": 3.6, "mean_absolute_difference_in_changes_between_members_as_percent_of_their_mean_size": 22.6}, "RPBE against r²SCAN+rVV10": {"on_each_member's_sign": {"agree": 4, "disagree": 0}, "on_each_pair's_order": {"agree": 4, "disagree": 2}, "mean_difference": 0.265, "mean_absolute_difference_as_percent_of_the_mean_size": 12.4, "mean_absolute_difference_in_changes_between_members_as_percent_of_their_mean_size": 76.2}, "ωB97M-V on a cluster against r²SCAN+rVV10": {"on_each_member's_sign": {"agree": 4, "disagree": 0}, "on_each_pair's_order": {"agree": 5, "disagree": 1}, "mean_difference": 0.352, "mean_absolute_difference_as_percent_of_the_mean_size": 16.4, "mean_absolute_difference_in_changes_between_members_as_percent_of_their_mean_size": 65.5}}}, {"quantity": "the largest rise on the whole way from the reactants to the products, any desorption included, in eV", "methods_and_checks": ["Plane-wave PAW DFT on slabs in VASP 6.6.1, with no zero-point terms. A learned potential proposed the structures, r²SCAN+rVV10 converged them, and any other method is a single point on those. Where 17 saddles from the same search were set against experiments, mostly for small molecules on silicon and metals, r²SCAN+rVV10's energy from the gas was off by 0.38 eV on average (70% of their mean size), and too low in 16. Against seven measured activation energies of eliminations from silanes, halodisilanes and germanes in the gas, r²SCAN+rVV10 with zero-point terms was off by 0.18 eV on average (8%), and missed our mark on the changes between like reactions (0.28 eV off, or about 100% of their mean size). On those molecules ωB97M-V (7%) and CCSD(T) (5%) met our marks. The highest step of one atom's removal didn't predict the measured activation energies of eight whole etches of Si and SiO₂, and missed our mark. Three of those, all by halogens or their atoms, had a stage for which no path to a stable product was found, and the other five were off by 0.8 eV on average (about 80%). These checks, and any counts of repeated searches, are from calculations in our DFT code, another code. The quickest 26 of 28 steps that were searched afresh in both codes had the same sort of outcome, though in one a search found only a part of the path. Their r²SCAN+rVV10 barriers and other energies differed by a mean 0.018 eV (under 2%), and by at most 0.05 eV but for two reaction energies (0.13 and 0.28 eV), whose searches probably found different products. The other 2 weren't compared. RPBE has no dispersion term, so can put a state that dispersion binds, as it does a large adsorbed molecule, far too high. The methods' agreement is therefore also counted without it. A value “on a cluster” is a hybrid's on the slab, corrected to the named method on a cluster that is cut from it, and so isn't independent of that hybrid's."], "members": [{"member": "HF", "r²SCAN+rVV10": 2.25, "HSE06-D3(BJ)": 2.54, "rev-vdW-DF2": 2.13, "RPBE": 2.43, "ωB97M-V on a cluster": 2.61}, {"member": "H₂O", "r²SCAN+rVV10": 2.2, "HSE06-D3(BJ)": 2.55, "rev-vdW-DF2": 2.14, "RPBE": 2.55, "ωB97M-V on a cluster": 2.65}, {"member": "NH₃", "r²SCAN+rVV10": 2.14, "HSE06-D3(BJ)": 2.4, "rev-vdW-DF2": 2.07, "RPBE": 2.47, "ωB97M-V on a cluster": 2.46}, {"member": "none", "r²SCAN+rVV10": 1.99, "HSE06-D3(BJ)": 2.22, "rev-vdW-DF2": 1.93, "RPBE": 2.19, "ωB97M-V on a cluster": 2.27}], "agreement": {"margin": 0.03, "all methods but RPBE and ωB97M-V on a cluster": {"on_each_member's_sign": {"agree": 4, "disagree": 0}, "on_each_pair's_order": {"agree": 5, "disagree": 0, "too_close_to_tell": 1}}, "all methods": {"on_each_member's_sign": {"agree": 4, "disagree": 0}, "on_each_pair's_order": {"agree": 4, "disagree": 2}}, "HSE06-D3(BJ) against r²SCAN+rVV10": {"on_each_member's_sign": {"agree": 4, "disagree": 0}, "on_each_pair's_order": {"agree": 5, "disagree": 0, "too_close_to_tell": 1}, "mean_difference": 0.282, "mean_absolute_difference_as_percent_of_the_mean_size": 13.2, "mean_absolute_difference_in_changes_between_members_as_percent_of_their_mean_size": 46.4}, "rev-vdW-DF2 against r²SCAN+rVV10": {"on_each_member's_sign": {"agree": 4, "disagree": 0}, "on_each_pair's_order": {"agree": 5, "disagree": 0, "too_close_to_tell": 1}, "mean_difference": -0.0775, "mean_absolute_difference_as_percent_of_the_mean_size": 3.6, "mean_absolute_difference_in_changes_between_members_as_percent_of_their_mean_size": 22.6}, "RPBE against r²SCAN+rVV10": {"on_each_member's_sign": {"agree": 4, "disagree": 0}, "on_each_pair's_order": {"agree": 4, "disagree": 2}, "mean_difference": 0.265, "mean_absolute_difference_as_percent_of_the_mean_size": 12.4, "mean_absolute_difference_in_changes_between_members_as_percent_of_their_mean_size": 76.2}, "ωB97M-V on a cluster against r²SCAN+rVV10": {"on_each_member's_sign": {"agree": 4, "disagree": 0}, "on_each_pair's_order": {"agree": 5, "disagree": 1}, "mean_difference": 0.352, "mean_absolute_difference_as_percent_of_the_mean_size": 16.4, "mean_absolute_difference_in_changes_between_members_as_percent_of_their_mean_size": 65.5}}}, {"quantity": "the saddle's energy from the gas, in eV", "methods_and_checks": ["Plane-wave PAW DFT on slabs in VASP 6.6.1, with no zero-point terms. A learned potential proposed the structures, r²SCAN+rVV10 converged them, and any other method is a single point on those. Where 17 saddles from the same search were set against experiments, mostly for small molecules on silicon and metals, r²SCAN+rVV10's energy from the gas was off by 0.38 eV on average (70% of their mean size), and too low in 16. Against seven measured activation energies of eliminations from silanes, halodisilanes and germanes in the gas, r²SCAN+rVV10 with zero-point terms was off by 0.18 eV on average (8%), and missed our mark on the changes between like reactions (0.28 eV off, or about 100% of their mean size). On those molecules ωB97M-V (7%) and CCSD(T) (5%) met our marks. The highest step of one atom's removal didn't predict the measured activation energies of eight whole etches of Si and SiO₂, and missed our mark. Three of those, all by halogens or their atoms, had a stage for which no path to a stable product was found, and the other five were off by 0.8 eV on average (about 80%). These checks, and any counts of repeated searches, are from calculations in our DFT code, another code. The quickest 26 of 28 steps that were searched afresh in both codes had the same sort of outcome, though in one a search found only a part of the path. Their r²SCAN+rVV10 barriers and other energies differed by a mean 0.018 eV (under 2%), and by at most 0.05 eV but for two reaction energies (0.13 and 0.28 eV), whose searches probably found different products. The other 2 weren't compared. RPBE has no dispersion term, so can put a state that dispersion binds, as it does a large adsorbed molecule, far too high. The methods' agreement is therefore also counted without it. A value “on a cluster” is a hybrid's on the slab, corrected to the named method on a cluster that is cut from it, and so isn't independent of that hybrid's."], "members": [{"member": "HF", "r²SCAN+rVV10": 1.34, "HSE06-D3(BJ)": 1.73, "rev-vdW-DF2": 1.29, "RPBE": 1.98, "ωB97M-V on a cluster": 1.79}, {"member": "H₂O", "r²SCAN+rVV10": 1.24, "HSE06-D3(BJ)": 1.66, "rev-vdW-DF2": 1.23, "RPBE": 2.05, "ωB97M-V on a cluster": 1.77}, {"member": "NH₃", "r²SCAN+rVV10": 1.11, "HSE06-D3(BJ)": 1.46, "rev-vdW-DF2": 1.11, "RPBE": 1.98, "ωB97M-V on a cluster": 1.56}, {"member": "none", "r²SCAN+rVV10": 1.54, "HSE06-D3(BJ)": 1.81, "rev-vdW-DF2": 1.51, "RPBE": 1.97, "ωB97M-V on a cluster": 1.86}], "agreement": {"margin": 0.03, "all methods but RPBE and ωB97M-V on a cluster": {"on_each_member's_sign": {"agree": 4, "disagree": 0}, "on_each_pair's_order": {"agree": 6, "disagree": 0}}, "all methods": {"on_each_member's_sign": {"agree": 4, "disagree": 0}, "on_each_pair's_order": {"agree": 1, "disagree": 2, "too_close_to_tell": 3}}, "HSE06-D3(BJ) against r²SCAN+rVV10": {"on_each_member's_sign": {"agree": 4, "disagree": 0}, "on_each_pair's_order": {"agree": 6, "disagree": 0}, "mean_difference": 0.357, "mean_absolute_difference_as_percent_of_the_mean_size": 27.3, "mean_absolute_difference_in_changes_between_members_as_percent_of_their_mean_size": 35.3}, "rev-vdW-DF2 against r²SCAN+rVV10": {"on_each_member's_sign": {"agree": 4, "disagree": 0}, "on_each_pair's_order": {"agree": 6, "disagree": 0}, "mean_difference": -0.0225, "mean_absolute_difference_as_percent_of_the_mean_size": 1.7, "mean_absolute_difference_in_changes_between_members_as_percent_of_their_mean_size": 12.2}, "RPBE against r²SCAN+rVV10": {"on_each_member's_sign": {"agree": 4, "disagree": 0}, "on_each_pair's_order": {"agree": 1, "disagree": 2, "too_close_to_tell": 3}, "mean_difference": 0.687, "mean_absolute_difference_as_percent_of_the_mean_size": 52.6, "mean_absolute_difference_in_changes_between_members_as_percent_of_their_mean_size": 107.2}, "ωB97M-V on a cluster against r²SCAN+rVV10": {"on_each_member's_sign": {"agree": 4, "disagree": 0}, "on_each_pair's_order": {"agree": 5, "disagree": 0, "too_close_to_tell": 1}, "mean_difference": 0.438, "mean_absolute_difference_as_percent_of_the_mean_size": 33.5, "mean_absolute_difference_in_changes_between_members_as_percent_of_their_mean_size": 45.3}}}, {"quantity": "the adsorption energy, in eV", "methods_and_checks": ["Plane-wave PAW DFT on slabs in VASP 6.6.1, with no zero-point terms. A learned potential proposed the structures, r²SCAN+rVV10 converged them, and any other method is a single point on those. Where 17 saddles from the same search were set against experiments, mostly for small molecules on silicon and metals, r²SCAN+rVV10's energy from the gas was off by 0.38 eV on average (70% of their mean size), and too low in 16. Against seven measured activation energies of eliminations from silanes, halodisilanes and germanes in the gas, r²SCAN+rVV10 with zero-point terms was off by 0.18 eV on average (8%), and missed our mark on the changes between like reactions (0.28 eV off, or about 100% of their mean size). On those molecules ωB97M-V (7%) and CCSD(T) (5%) met our marks. The highest step of one atom's removal didn't predict the measured activation energies of eight whole etches of Si and SiO₂, and missed our mark. Three of those, all by halogens or their atoms, had a stage for which no path to a stable product was found, and the other five were off by 0.8 eV on average (about 80%). These checks, and any counts of repeated searches, are from calculations in our DFT code, another code. The quickest 26 of 28 steps that were searched afresh in both codes had the same sort of outcome, though in one a search found only a part of the path. Their r²SCAN+rVV10 barriers and other energies differed by a mean 0.018 eV (under 2%), and by at most 0.05 eV but for two reaction energies (0.13 and 0.28 eV), whose searches probably found different products. The other 2 weren't compared. RPBE has no dispersion term, so can put a state that dispersion binds, as it does a large adsorbed molecule, far too high. The methods' agreement is therefore also counted without it. A value “on a cluster” is a hybrid's on the slab, corrected to the named method on a cluster that is cut from it, and so isn't independent of that hybrid's."], "members": [{"member": "HF", "r²SCAN+rVV10": -0.92, "HSE06-D3(BJ)": -0.81, "rev-vdW-DF2": -0.84, "RPBE": -0.45, "ωB97M-V on a cluster": -0.82}, {"member": "H₂O", "r²SCAN+rVV10": -0.97, "HSE06-D3(BJ)": -0.89, "rev-vdW-DF2": -0.91, "RPBE": -0.5, "ωB97M-V on a cluster": -0.88}, {"member": "NH₃", "r²SCAN+rVV10": -1.02, "HSE06-D3(BJ)": -0.93, "rev-vdW-DF2": -0.96, "RPBE": -0.5, "ωB97M-V on a cluster": -0.9}, {"member": "none", "r²SCAN+rVV10": -0.45, "HSE06-D3(BJ)": -0.41, "rev-vdW-DF2": -0.42, "RPBE": -0.22, "ωB97M-V on a cluster": -0.41}], "agreement": {"margin": 0.03, "all methods but RPBE and ωB97M-V on a cluster": {"on_each_member's_sign": {"agree": 4, "disagree": 0}, "on_each_pair's_order": {"agree": 6, "disagree": 0}}, "all methods": {"on_each_member's_sign": {"agree": 4, "disagree": 0}, "on_each_pair's_order": {"agree": 5, "disagree": 0, "too_close_to_tell": 1}}, "HSE06-D3(BJ) against r²SCAN+rVV10": {"on_each_member's_sign": {"agree": 4, "disagree": 0}, "on_each_pair's_order": {"agree": 6, "disagree": 0}, "mean_difference": 0.08, "mean_absolute_difference_as_percent_of_the_mean_size": 9.5, "mean_absolute_difference_in_changes_between_members_as_percent_of_their_mean_size": 12.5}, "rev-vdW-DF2 against r²SCAN+rVV10": {"on_each_member's_sign": {"agree": 4, "disagree": 0}, "on_each_pair's_order": {"agree": 6, "disagree": 0}, "mean_difference": 0.0575, "mean_absolute_difference_as_percent_of_the_mean_size": 6.8, "mean_absolute_difference_in_changes_between_members_as_percent_of_their_mean_size": 8.5}, "RPBE against r²SCAN+rVV10": {"on_each_member's_sign": {"agree": 4, "disagree": 0}, "on_each_pair's_order": {"agree": 5, "disagree": 0, "too_close_to_tell": 1}, "mean_difference": 0.422, "mean_absolute_difference_as_percent_of_the_mean_size": 50.3, "mean_absolute_difference_in_changes_between_members_as_percent_of_their_mean_size": 49.4}, "ωB97M-V on a cluster against r²SCAN+rVV10": {"on_each_member's_sign": {"agree": 4, "disagree": 0}, "on_each_pair's_order": {"agree": 5, "disagree": 0, "too_close_to_tell": 1}, "mean_difference": 0.0875, "mean_absolute_difference_as_percent_of_the_mean_size": 10.4, "mean_absolute_difference_in_changes_between_members_as_percent_of_their_mean_size": 14.2}}}, {"quantity": "the reaction energy, in eV", "methods_and_checks": ["Plane-wave PAW DFT on slabs in VASP 6.6.1, with no zero-point terms. A learned potential proposed the structures, r²SCAN+rVV10 converged them, and any other method is a single point on those. Where 17 saddles from the same search were set against experiments, mostly for small molecules on silicon and metals, r²SCAN+rVV10's energy from the gas was off by 0.38 eV on average (70% of their mean size), and too low in 16. Against seven measured activation energies of eliminations from silanes, halodisilanes and germanes in the gas, r²SCAN+rVV10 with zero-point terms was off by 0.18 eV on average (8%), and missed our mark on the changes between like reactions (0.28 eV off, or about 100% of their mean size). On those molecules ωB97M-V (7%) and CCSD(T) (5%) met our marks. The highest step of one atom's removal didn't predict the measured activation energies of eight whole etches of Si and SiO₂, and missed our mark. Three of those, all by halogens or their atoms, had a stage for which no path to a stable product was found, and the other five were off by 0.8 eV on average (about 80%). These checks, and any counts of repeated searches, are from calculations in our DFT code, another code. The quickest 26 of 28 steps that were searched afresh in both codes had the same sort of outcome, though in one a search found only a part of the path. Their r²SCAN+rVV10 barriers and other energies differed by a mean 0.018 eV (under 2%), and by at most 0.05 eV but for two reaction energies (0.13 and 0.28 eV), whose searches probably found different products. The other 2 weren't compared. RPBE has no dispersion term, so can put a state that dispersion binds, as it does a large adsorbed molecule, far too high. The methods' agreement is therefore also counted without it. A value “on a cluster” is a hybrid's on the slab, corrected to the named method on a cluster that is cut from it, and so isn't independent of that hybrid's. A relay comes back unchanged, so it can't change this energy. Any differences here only show which forms of the surface and the product each case's search found."], "members": [{"member": "HF", "r²SCAN+rVV10": 0.39, "HSE06-D3(BJ)": 0.58, "rev-vdW-DF2": 0.54, "RPBE": 1.03, "ωB97M-V on a cluster": 0.47}, {"member": "H₂O", "r²SCAN+rVV10": 0.39, "HSE06-D3(BJ)": 0.59, "rev-vdW-DF2": 0.53, "RPBE": 1.02, "ωB97M-V on a cluster": 0.48}, {"member": "NH₃", "r²SCAN+rVV10": 0.39, "HSE06-D3(BJ)": 0.59, "rev-vdW-DF2": 0.53, "RPBE": 1.02, "ωB97M-V on a cluster": 0.48}, {"member": "none", "r²SCAN+rVV10": 0.36, "HSE06-D3(BJ)": 0.56, "rev-vdW-DF2": 0.47, "RPBE": 0.96, "ωB97M-V on a cluster": 0.4}], "agreement": {"margin": 0.03, "all methods but RPBE and ωB97M-V on a cluster": {"on_each_member's_sign": {"agree": 4, "disagree": 0}, "on_each_pair's_order": {"agree": 0, "disagree": 0, "too_close_to_tell": 6}}, "all methods": {"on_each_member's_sign": {"agree": 4, "disagree": 0}, "on_each_pair's_order": {"agree": 0, "disagree": 0, "too_close_to_tell": 6}}, "HSE06-D3(BJ) against r²SCAN+rVV10": {"on_each_member's_sign": {"agree": 4, "disagree": 0}, "on_each_pair's_order": {"agree": 0, "disagree": 0, "too_close_to_tell": 6}, "mean_difference": 0.197, "mean_absolute_difference_as_percent_of_the_mean_size": 51.6, "mean_absolute_difference_in_changes_between_members_as_percent_of_their_mean_size": null}, "rev-vdW-DF2 against r²SCAN+rVV10": {"on_each_member's_sign": {"agree": 4, "disagree": 0}, "on_each_pair's_order": {"agree": 0, "disagree": 0, "too_close_to_tell": 6}, "mean_difference": 0.135, "mean_absolute_difference_as_percent_of_the_mean_size": 35.3, "mean_absolute_difference_in_changes_between_members_as_percent_of_their_mean_size": null}, "RPBE against r²SCAN+rVV10": {"on_each_member's_sign": {"agree": 4, "disagree": 0}, "on_each_pair's_order": {"agree": 0, "disagree": 0, "too_close_to_tell": 6}, "mean_difference": 0.625, "mean_absolute_difference_as_percent_of_the_mean_size": 163.4, "mean_absolute_difference_in_changes_between_members_as_percent_of_their_mean_size": null}, "ωB97M-V on a cluster against r²SCAN+rVV10": {"on_each_member's_sign": {"agree": 4, "disagree": 0}, "on_each_pair's_order": {"agree": 0, "disagree": 0, "too_close_to_tell": 6}, "mean_difference": 0.075, "mean_absolute_difference_as_percent_of_the_mean_size": 19.6, "mean_absolute_difference_in_changes_between_members_as_percent_of_their_mean_size": null}}}]}